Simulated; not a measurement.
{"film": "amorphous In–Zn oxide (In:Zn = 1:5)", "defect": "one added H", "method": "Plane-wave PAW DFT in VASP 6.6.1, with the potentials In_d, Ga_d_GW, Zn, O and H, at 450 eV, in a periodic amorphous cell of about 72 metal atoms, made self-consistent at the one k-point (¼, ¼, ¼). Each run begins with a rough one in PBEsol, which in a charged cell gives a BRMIX warning, as it starts from neutral atoms. Every run is a single point at a structure that r²SCAN relaxed in our DFT code, in a cell that a learned potential had quenched. A defect's structure is a minimum from a search about one site. It needn't be the lowest there, nor its charge the stable one. The cell has one defect for about 100 O, and a uniform background cancels any charge. Its O are matched to the perfect film's by the least movement, which also names any vacant site, and a distance from the defect is from the nearest of that site and its H. r²SCAN and LAK are meta-GGAs, and HSE06 is a screened hybrid. A quadrupole coupling, as NMR sees it, is C_Q = eQV_zz/h, where V_zz is the largest principal value in size of the electric field gradient at the nucleus, with the atoms at rest and no spin. η is that tensor's asymmetry, from 0 to 1, and near 1 the sign of C_Q means little. Q is 2.85783 for ²H, −25.58 for ¹⁷O, 772 for ¹¹⁵In, 107 for ⁷¹Ga and 122 for ⁶⁷Zn, in mb (Pyykkö, Mol. Phys. 116, 1328, 2018), the last good to 8%. The cores are frozen, so their polarisation is left out. The atoms described are any H, any hydroxyl's O, the nearest metal to any H on metal and, where electrons are trapped, the nearby metal or pair of metals whose spheres gain most s electrons in r²SCAN. Beside an H, those must also match the metals that hold the electrons in our DFT code. If that leaves no O or no metal, the most changed one is added, which is that within 4 Å whose 1s level the defect moves most, up or down. In, Ga and Zn count as bonded to O within 2.65, 2.35 and 2.5 Å, and to H within 2.45, 2.2 and 2.25, and H to O within 1.3.", "film's_making": "The film is modelled by 6 cubic, periodic and stoichiometric cells of 150 atoms, with no surface and no hydrogen of their own. A learned potential cooled each from a melt, at 30 K/ps from 1,900 to 700 K, at no pressure. Most compositions were cooled more slowly, but those like this one then tend to crystallise. 2 more of this film's cells were dropped for beginning to crystallise. r²SCAN relaxed the cells to zero pressure, though a cube keeps a shear stress of about 1 GPa, and aged them: it put a vacancy (neutral, and +2) or a proton at each O, or a hydride beside each metal atom, relaxed, undid that and relaxed again, and kept any form that was over 0.04 eV lower with no O–O or metal–metal bond. A wider search can still find lower ones. A sputtered or ALD film isn't made so, and its structure may differ.", "known_errors": "Against PySCF's r²SCAN with all electrons in 11 small molecules, the gradients at In, Ga and Zn were on average 10 to 12% too small with the usual potentials, and 2 to 4% with semicore ones, which free the next s and p shells. With either they were about 4% too small at O, and 3% too large at H. In four cells of amorphous InGaZnO₄, semicore potentials raised In's by 10%, Ga's by 9% and Zn's by 4%. No value here is corrected for that. In five defects' cells with the usual potentials, a cutoff of 600 eV or four k-points moved an element's in r²SCAN by under 1% on average. No larger cell was tried, and no second code has repeated a film.", "lab_check": "Against seven measured couplings of Zn, Ga and O in crystalline oxides and hydroxides, r²SCAN's median miss was 20%, which misses our bar of 15%, LAK's 20% and HSE06's 18%. r²SCAN's were 20 to 26% too small at three Ga, 43% at the one Zn, and up to 17% too large at three O. With semicore potentials, which we tried afterwards, its median miss was 18%. We found none at In or H, or in a film.", "series": "Quadrupole couplings: added H atoms in amorphous In–Zn oxide (In:Zn = 1:5)", "cell": {"name": "cell 3, site 88", "atoms_with_no_defect": "In12 Zn60 O78", "side_Å": 12.24, "film's_density_g/cm³": 5.92}, "charge": "+1", "hydrogen_is": "a hydroxyl", "atoms_within_4_Å_of_the_defect_or_described_below,_by_their_numbers_in_this_cell,_xyz_in_Å": "H 150: 0.00 0.00 0.00; O 126: -0.64 -0.07 0.80; O 127: 0.95 -0.10 -1.21; Zn 59: 0.44 -1.59 1.49; Zn 55: -0.33 1.03 -2.09; Zn 42: -2.01 -1.45 0.21; Zn 26: -1.36 1.97 0.92; O 113: -1.88 1.79 -1.15; Zn 24: 1.26 -1.88 -2.00; Zn 38: 2.85 0.22 -1.15; O 103: -0.92 -2.96 0.75; O 130: 2.18 -2.23 1.20; O 88: 0.79 2.70 -2.03; O 101: -3.11 -1.01 -1.39; Zn 63: 1.99 2.94 -0.56; O 136: 2.35 2.39 1.42; O 123: -0.81 2.06 2.94; Zn 21: -1.85 -1.63 -2.77; O 93: -0.44 -2.90 -2.32; O 85: -1.12 0.01 -3.61; O 120: 3.16 -1.81 -1.56", "about_this_form": ["A wider search in r²SCAN has since found a lower form at this site and charge.", "The film doesn't go back once this defect is undone, so its changes include a lasting rearrangement."], "nuclei": [{"nucleus": "²H of atom 150", "is": "a hydroxyl's H", "neighbours_(and_how_many_O_each_metal_has)": "nearest O at 1.024 and 1.54 Å; its O has Zn at 1.99 Å (4 O), Zn at 2.04 Å (4 O), Zn at 2.16 Å (5 O)", "C_Q_MHz": {"r²SCAN": 0.145, "LAK": 0.14, "HSE06": 0.144}, "η": {"r²SCAN": 0.09, "LAK": 0.1, "HSE06": 0.09}}, {"nucleus": "¹⁷O of atom 126", "is": "a hydroxyl's O", "neighbours_(and_how_many_O_each_metal_has)": "Zn at 1.99 Å (4 O), Zn at 2.04 Å (4 O), Zn at 2.16 Å (5 O); H at 1.024 Å", "from_the_defect_Å": 1.02, "in_the_perfect_film": "Zn at 1.96 Å (4 O), Zn at 2.01 Å (4 O), Zn at 2.06 Å (4 O), Zn at 2.08 Å (5 O)", "moved_from_there_Å": 0.15, "in_the_perfect_film_in_r²SCAN": {"C_Q_MHz": -3.23, "η": 0.72}, "C_Q_MHz": {"r²SCAN": 2.77, "LAK": -2.94, "HSE06": 2.86}, "η": {"r²SCAN": 0.91, "LAK": 0.88, "HSE06": 0.9}}, {"nucleus": "⁶⁷Zn of atom 42", "is": "the most changed metal within 4 Å", "neighbours": "O at 1.94, 1.95, 1.99 and 2.04 Å; nearest metal Zn at 2.76 Å", "from_the_defect_Å": 2.49, "in_the_perfect_film": "O at 1.93, 1.95, 1.96 and 2.01 Å; nearest metal Zn at 2.69 Å", "moved_from_there_Å": 0.11, "in_the_perfect_film_in_r²SCAN": {"C_Q_MHz": 20.7, "η": 0.23}, "C_Q_MHz": {"r²SCAN": 21.6, "LAK": 21.9, "HSE06": 21.8}, "η": {"r²SCAN": 0.61, "LAK": 0.62, "HSE06": 0.65}}], "other_atoms_within_4_Å": {"columns": "the atom (and its neighbours), its distance from the defect in Å, C_Q in MHz in the perfect film in r²SCAN, the same here in r²SCAN, LAK and HSE06, and η here in r²SCAN", "rows": ["O 127 (Zn3, was Zn4) 1.54 -1.81 -2.35 -2.23 2.43 0.98", "Zn 59 (4 O) 2.22 -25.7 -21.8 -22.0 -22.8 0.80", "Zn 55 (4 O) 2.36 39.1 21.2 21.5 21.4 0.51", "Zn 26 (5 O) 2.56 9.7 9.1 9.4 9.1 0.78", "O 113 (InZn3) 2.84 -2.26 -1.76 -1.69 -1.81 0.41", "Zn 24 (4 O, was 5 O) 3.03 18.6 21.8 22.3 22.3 0.74", "Zn 38 (4 O) 3.08 19.4 23.1 23.5 23.6 0.76", "O 103 (In2Zn2) 3.18 2.46 2.50 2.34 2.66 0.49", "O 130 (In2Zn2) 3.34 -2.68 -2.40 -2.31 -2.48 0.36", "O 88 (InZn3) 3.47 2.93 3.53 3.44 3.59 0.53", "O 101 (Zn4) 3.55 -2.36 2.05 1.96 2.12 0.31", "Zn 63 (4 O) 3.59 -25.7 -22.4 -22.8 -23.8 0.27", "O 136 (InZn3) 3.64 2.63 2.92 2.86 3.00 0.60", "O 123 (Zn4) 3.68 4.12 4.19 3.96 4.33 0.25", "Zn 21 (4 O) 3.71 19.3 8.2 8.3 8.3 0.66", "O 93 (InZn3) 3.74 1.28 -0.92 -0.94 -0.89 0.22", "O 85 (Zn4) 3.78 1.13 0.88 0.80 0.92 0.73", "O 120 (InZn4) 3.97 -2.11 -2.24 -2.18 -2.28 0.67"]}, "run_times": ["r²SCAN ground state, with core levels and field gradients, in VASP, 2 runs (150 to 151 atoms): 295 to 383 s each on 16 vCPUs (AMD EPYC).", "LAK ground state, with core levels and field gradients, in VASP (151 atoms): 450 s on 16 vCPUs (AMD EPYC).", "HSE06 ground state, with core levels and field gradients, in VASP (151 atoms): 1,754 s on 16 vCPUs (Intel Xeon)."]}